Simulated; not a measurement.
{"formula": "NpPu2F11", "space_group": "Ibam", "property": "electric field gradients and quadrupole couplings", "method": {"name": "r²SCAN+U (U = 1 eV on Np and 1 eV on Pu)", "program": "dft", "known_error": "In our tests on 74 crystals, none a known magnet or with a U, 83 quadrupole couplings lay typically 10% from the measured ones, but small ones can be far off, and in four salts with nearly degenerate d orbitals Fe's Mössbauer splittings were mostly 1.6 to 3 times too large."}, "notes": ["The gradients are for atoms at rest. Vzz is the tensor's principal value of largest size. A site's number counts its element's sites in the structure's order.", "Spin–orbit coupling is left out, which can move the gradients at and beside Np and Pu. In our tests it moved some heavy elements' by next to nothing, and Bi's in Bi₂Se₃ by over half.", "The gradients are those of the magnetic state, whose order, uneven filling of the orbitals or slight distortion can give a site a gradient or an asymmetry that the structure's symmetry forbids. Where it makes a site's atoms differ, the largest is given.", "The remaining notes are on the crystal's structure and ground state.", "The ground state's moments on neptunium and plutonium are the spins alone, without the orbital moments that spin–orbit coupling brings. The real moments on neptunium and plutonium, and their order, may be quite different, or they may vanish.", "r²SCAN+U can choose the wrong magnetic order, or give one to a crystal that really has none."], "caution": "The crystal's structure or ground state is in some doubt; see the notes after the results.", "values": {"sites": {"Np": {"Vzz_1e21_V_per_m2": null}, "Pu": {"Vzz_1e21_V_per_m2": null}, "F1": {"Vzz_1e21_V_per_m2": 7.67, "asymmetry": 0.62, "Vzz_axis": "towards a neighbouring Pu"}, "F2": {"Vzz_1e21_V_per_m2": 6.36, "asymmetry": 0.1, "Vzz_axis": "towards a neighbouring Pu"}, "F3": {"Vzz_1e21_V_per_m2": 7.11, "asymmetry": 0.34, "Vzz_axis": "along its bonds to Np and Pu"}, "F4": {"Vzz_1e21_V_per_m2": 6.63, "asymmetry": 0.13, "Vzz_axis": "towards a neighbouring Np"}}}, "structure": {"cell": {"a": 8.351, "b": 10.629, "c": 10.992}, "sites": [["Np", "4a", 0, 0, 0.25], ["Pu", "8j", 0.1425, 0.3188, 0], ["F", "4d", 0.5, 0, 0], ["F", "8j", 0.1275, 0.7164, 0], ["F", "16k", 0.091, 0.17, 0.144], ["F", "16k", 0.2135, 0.0661, 0.3625]], "relaxed_in": "r²SCAN+U (U = 1 eV on Np and 1 eV on Pu)", "starting_structure": "a calculated one from the Alexandria database"}, "ground_state": {"method": "r²SCAN+U", "program": "dft", "energy_above_hull_meV_per_atom": 49, "magnetic_order": "ferromagnetic", "kind_of_order_is_decided_in_this_method": false}, "notes_on_the_results": {"notes": ["In 10²¹ V/m², Vzz comes out as +30.0 (asymmetry 0.02) at Np and +37.0 (asymmetry 0.50) at Pu. That isn't given as a value, since the f shell may be partly filled, and this calculation can't be relied on for which of its orbitals are filled.", "By Löwdin's projections, F1's p orbital along the axis of Vzz holds 1.78 electrons, and the two across it 1.89 each on average; F3's p orbital along the axis of Vzz holds 1.78 electrons, and the two across it 1.88 each on average; F4's p orbital along the axis of Vzz holds 1.78 electrons, and the two across it 1.88 each on average. These counts move charge from anions to cations, so they compare only between sites with like neighbours, and to about 0.03 electron. In our tests an imbalance of under 0.2 electron followed the gradient poorly.", "The remaining notes are on the crystal's structure and ground state.", "The magnetic order is undecided, since the lowest states are too close to rank with confidence.", "The electrons with a U may settle in several states, and this is the lowest that a search found in this cell.", "The ground state's Fermi level lies about 0.1 eV above a gap of about 1.4 eV, with 2 electrons between them for every 28 atoms.", "The crystal comes out as a metal with its U, which suits insulators: a U favours moments, and an order of charges or orbitals that would open a gap can be missed."]}, "run_times": {"this_property": ["r²SCAN+U single point with electric field gradients, 2 runs (28 atoms, spin-polarised): 4.2 min (108 k-points) and 4.6 min (6×6×6 k-mesh) on 16 vCPUs (Intel Xeon).", "r²SCAN+U single point (28 atoms, 192 k-points, spin-polarised): 3.8 min on 16 vCPUs (Intel Xeon).", "Together these used 3.4 vCPU-hours."]}}